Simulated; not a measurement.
{"formula": "Rb", "space_group": "Fm-3m", "property": "orbital make-up of the electronic states", "method": {"name": "r²SCAN, with Löwdin's projections of the states", "program": "our DFT code", "known_error": "In our tests on 61 crystals, our DFT code and VASP agreed within 0.05 eV on a centre and 1 point on a share nine times in ten, but another choice of orbitals often changes a share by 10 to 60% of itself, and typically moves a centre by 0.1 eV, or by 0.3 for an early metal's d and 0.7 for a metal's p."}, "notes": ["Our DFT code projects the states on free atoms' orbitals, made orthogonal by Löwdin's method, and our own script averages over energy, so counts and shares are approximate.", "A shell's centre is the mean energy of the middle 80% of its filled states, over all its element's atoms, and its marks are the means around their 10% and 90% points. Its count includes its share of the bonds, so a formally empty shell has one too.", "Energies are from the Fermi level, and states are counted down to −17 eV. A shell may have gaps between its marks, so its centre is a mean and needn't be a level. Weight in a distant band can pull a mark far out, and the centre too.", "Densities of states are of both spins, and are converged to about 5%, except beside narrow peaks and in dips. Those at the Fermi level are averaged over about 0.1 eV, so beside a steep edge they take in its tail.", "These states are calculated without spin–orbit coupling, which would split Rb 4p."], "values": {"filled_shells": {"Rb 4p": {"electrons_per_atom": 6.0, "centre_eV": -13.67, "lower_mark_eV": -13.7, "upper_mark_eV": -13.6}}, "states_at_the_fermi_level_per_eV_per_atom": 0.84, "mean_states_per_eV_per_atom_in_ranges_from_the_fermi_level": {"−1.5 to 0 eV": 0.59, "−0.3 to 0 eV": 0.8, "0 to 0.3 eV": 0.96, "0 to 1.5 eV": 1.18}}, "structure": {"cell": {"a": 7.252}, "sites": [["Rb", "4a", 0, 0, 0]], "relaxed_in": "r²SCAN", "starting_structure": "a calculated one from the Materials Cloud three-dimensional crystals database, as copied in the data set Massive Atomic Diversity"}, "ground_state": {"method": "r²SCAN", "program": "our DFT code", "energy_above_hull_meV_per_atom": 0, "magnetic_order": "none"}, "notes_on_the_results": {"notes": ["Within 1.5 eV of the Fermi level the density of states, per eV and atom and averaged over about 0.1 eV, is highest (2.01) at the upper end of that range. Within 1.5 eV of the Fermi level it is lowest (0.34) at the lower end of that range."]}, "run_times": {"this_property": ["Our DFT code, r²SCAN single point with density of states (1 atom, 9×9×9 k-mesh, 16×16×16 k-mesh for the density of states): 6 s on 4 vCPUs (AMD EPYC)."]}}